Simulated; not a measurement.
{"formula": "YIn(PO4)2", "space_group": "I-4m2", "property": "phonon spectrum", "method": {"name": "harmonic phonons by finite displacements in r²SCAN", "program": "The DFT code for the forces and phonopy 4.13 for the interpolation, with our own scripts for the force constants and sums", "known_error": "In our tests of r²SCAN on insulators without moments, the highest optical frequency at Γ, without any longitudinal shift, was typically 1.3% from the measured one (91 crystals) and the entropy at 298 K 1.2% (62), with nine in ten within about 6 and 4%, but one soft polar mode was 30% too low."}, "notes": ["The force constants are from frozen waves at 4 distinct wavevectors, on a superlattice that is at least 11 Å across.", "The LO–TO splitting is from Born charges and ε∞ found by perturbation theory with r²SCAN.", "The optical frequencies at Γ are without the shift of the longitudinal modes.", "The sums over the modes are given whether or not the crystal survives to each temperature, and leave out anharmonicity and thermal expansion.", "An instability between the calculated wavevectors could be missed, as could a weak one to a uniform strain.", "The Debye temperature is that of a Debye spectrum with the same mean frequency, and can lie far from the usual one, which rests on the sound waves.", "The dispersion's lines are in the reciprocal axes of the conventional cell, and run from Γ up to the wave that doubles the primitive cell. A point with * is interpolated, which is least sure for the lowest branches, and can make a real mode imaginary. At ζ = 0 the longitudinal modes have their shift for that direction.", "Wavevectors q are in the reciprocal axes of the conventional cell.", "The remaining notes are on the crystal's structure and ground state.", "The gap in r²SCAN is typically 20 to 30% too narrow, by our tests."], "values": {"has_imaginary_modes": false, "highest_frequency_cm-1": 1186, "optical_frequencies_at_gamma_cm-1": [108, 149, 149, 158, 164, 164, 210, 210, 231, 278, 278, 280, 312, 342, 343, 343, 405, 482, 503, 503, 549, 567, 567, 619, 663, 964, 974, 974, 1008, 1019, 1019, 1031, 1075], "highest_longitudinal_frequency_at_gamma_cm-1": 1186, "frequencies_at_zone_boundary_cm-1": {"q = (0, 0, 1)": [70, 70, 123, 145, 161, 161, 193, 193, 204, 210, 222, 222, 275, 276, 276, 328, 328, 338, 338, 363, 501, 501, 512, 528, 574, 574, 628, 668, 962, 965, 965, 1000, 1036, 1036, 1081, 1117], "q = (1/2, 0, 1/2)": [89, 114, 123, 143, 152, 157, 164, 185, 220, 223, 228, 245, 261, 286, 291, 316, 326, 327, 345, 381, 496, 515, 523, 538, 547, 556, 648, 675, 962, 981, 985, 1004, 1009, 1014, 1054, 1162], "q = (1/2, 1/2, 0)": [111, 119, 132, 139, 151, 180, 184, 186, 201, 207, 214, 231, 258, 269, 273, 306, 322, 342, 354, 372, 510, 523, 528, 536, 551, 554, 629, 666, 965, 974, 996, 999, 1049, 1063, 1077, 1077]}, "dispersion_cm-1": {"(ζ, 0, 0)": {"ζ = 0": [0, 0, 0, 108, 149, 152, 158, 164, 172, 210, 231, 251, 278, 280, 306, 312, 342, 343, 354, 405, 482, 503, 519, 549, 567, 567, 619, 663, 964, 974, 1008, 1019, 1019, 1031, 1075, 1102], "ζ = 1/2*": [51, 97, 137, 142, 148, 166, 171, 189, 190, 206, 219, 244, 259, 275, 278, 317, 320, 342, 346, 383, 504, 505, 522, 542, 552, 573, 628, 669, 964, 971, 994, 1005, 1028, 1048, 1071, 1107], "ζ = 1": [70, 70, 123, 145, 161, 161, 193, 193, 204, 210, 222, 222, 275, 276, 276, 328, 328, 338, 338, 363, 501, 501, 512, 528, 574, 574, 628, 668, 962, 965, 965, 1000, 1036, 1036, 1081, 1117]}, "(ζ, ζ, 0)": {"ζ = 0": [0, 0, 0, 108, 149, 152, 158, 164, 172, 210, 231, 251, 278, 280, 306, 312, 342, 343, 354, 405, 482, 503, 519, 549, 567, 567, 619, 663, 964, 974, 1008, 1019, 1019, 1031, 1075, 1102], "ζ = 1/4*": [72, 82, 97, 130, 143, 159, 174, 174, 183, 213, 222, 244, 264, 277, 288, 321, 333, 340, 344, 393, 495, 514, 529, 539, 553, 566, 625, 665, 965, 974, 1003, 1005, 1036, 1043, 1076, 1095], "ζ = 1/2": [111, 119, 132, 139, 151, 180, 184, 186, 201, 207, 214, 231, 258, 269, 273, 306, 322, 342, 354, 372, 510, 523, 528, 536, 551, 554, 629, 666, 965, 974, 996, 999, 1049, 1063, 1077, 1077]}, "(0, 0, ζ)": {"ζ = 0": [0, 0, 0, 108, 149, 149, 163, 164, 164, 210, 210, 231, 278, 278, 312, 316, 343, 343, 405, 421, 482, 503, 503, 549, 567, 567, 643, 674, 964, 974, 974, 1008, 1019, 1019, 1046, 1186], "ζ = 1/2*": [81, 81, 117, 117, 139, 166, 166, 181, 215, 219, 219, 238, 282, 290, 290, 323, 327, 341, 341, 388, 497, 512, 512, 532, 554, 554, 649, 674, 966, 979, 979, 1004, 1014, 1014, 1036, 1174], "ζ = 1": [70, 70, 123, 145, 161, 161, 193, 193, 204, 210, 222, 222, 275, 276, 276, 328, 328, 338, 338, 363, 501, 501, 512, 528, 574, 574, 628, 668, 962, 965, 965, 1000, 1036, 1036, 1081, 1117]}}, "density_of_states": {"bin_width_cm-1": 100, "percent_of_modes": [3, 20, 18, 14, 2, 15, 6, 0, 0, 8, 11, 3]}, "mean_frequency_cm-1": 478, "mean_frequency_by_element_cm-1": {"Y": 215, "In": 152, "P": 642, "O": 511}, "debye_temperature_of_the_mean_frequency_K": 917, "widest_gap_cm-1": 281, "branch_groups": [{"branches": 20, "range_cm-1": [0, 421], "kinetic_energy_percent": {"O": 60, "In": 15, "Y": 15, "P": 10}}, {"branches": 6, "range_cm-1": [482, 574], "kinetic_energy_percent": {"O": 83, "P": 16}}, {"branches": 1, "range_cm-1": [619, 651], "kinetic_energy_percent": {"O": 74, "P": 25}}, {"branches": 1, "range_cm-1": [663, 675], "kinetic_energy_percent": {"O": 69, "P": 30}}, {"branches": 8, "range_cm-1": [956, 1186], "kinetic_energy_percent": {"O": 69, "P": 30}}], "zero_point_energy_meV_per_atom": 88.9, "vibrational_free_energy_meV_per_atom": {"50 K": 89, "100 K": 88, "200 K": 80, "298 K": 67, "600 K": -7, "1000 K": -156}, "vibrational_entropy_J_per_K_mol_atoms": {"50 K": 0.8, "100 K": 3.6, "200 K": 10.4, "298 K": 16.2, "600 K": 29.8, "1000 K": 41.4}, "isochoric_heat_capacity_J_per_K_mol_atoms": {"50 K": 2.1, "100 K": 6.7, "200 K": 12.9, "298 K": 16.5, "600 K": 21.7, "1000 K": 23.6}, "isochoric_specific_heat_at_298_K_J_per_g_K": 0.504, "mean_on_site_force_constant_N_per_m": {"Y": 293, "In": 193, "P": 987, "O": 338}, "rms_displacement_along_one_axis_at_298_K_Å": {"Y": 0.061, "In": 0.068, "P": 0.062, "O": 0.085}, "rms_displacement_along_one_axis_at_0_K_Å": {"Y": 0.033, "In": 0.034, "P": 0.038, "O": 0.056}, "rms_displacement_by_axis_at_298_K_Å": {"Y": {"c": 0.053, "perpendicular to c": 0.065}, "In": {"c": 0.058, "perpendicular to c": 0.072}, "P": {"c": 0.051, "perpendicular to c": 0.066}, "O": {"c": 0.073, "perpendicular to c": 0.09}}}, "structure": {"cell": {"a": 6.817, "c": 5.949}, "sites": [["Y", "2a", 0, 0, 0], ["In", "2c", 0, 0.5, 0.25], ["P", "2b", 0, 0, 0.5], ["P", "2d", 0, 0.5, 0.75], ["O", "8i", 0.1774, 0, 0.6614], ["O", "8i", 0.3258, 0, 0.085]], "relaxed_in": "r²SCAN", "starting_structure": "a calculated one, made by putting other elements into a structure from the Materials Project or the Crystallography Open Database and relaxing it with the learned potential PET-OMat"}, "ground_state": {"method": "r²SCAN", "program": "dft", "energy_above_hull_meV_per_atom": 28, "magnetic_order": "none"}, "notes_on_the_results": {"notes": ["The zone's boundary is listed only where a wave doubles the cell. The softest mode there has 42% of its kinetic energy on In, 25% on Y, 22% on O and 11% on P, and moves the atoms mostly perpendicular to c. In moves furthest."]}, "run_times": {"this_property": ["r²SCAN single point, 55 runs: from 9 s (12 atoms, 4×4×4 k-mesh) to 25 s (24 atoms, 32 k-points) on 4 vCPUs (AMD EPYC), summing to 17 min.", "r²SCAN DFPT permittivity and Born charges with their ground state (12 atoms, 4×4×4 k-mesh, further k-points of its own for the field's response): 15 s on 16 vCPUs (AMD EPYC).", "phonopy, phonon spectrum and thermal properties from given force constants (12 atoms): 5 s on 4 vCPUs (AMD EPYC).", "phonopy, phonon density of states from given force constants (12 atoms): 3 s on 4 vCPUs (AMD EPYC).", "phonopy, phonon dispersion from given force constants (12 atoms): 1 s on 4 vCPUs (AMD EPYC).", "Together these used 74 vCPU-minutes."]}}